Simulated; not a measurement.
{"formula": "Si2SeS3", "space_group": "Cm", "property": "band gap's change with temperature", "method": {"name": "the non-adiabatic theory of Allen, Heine and Cardona, with r²SCAN's electrons and harmonic phonons from displaced atoms in a supercell", "program": "VASP 6.6.1, with our DFT code for the Born charges and the electronic permittivity; UPET 0.3.1 for the learned potentials; phonopy 4.13.0 to test the phonons; and our own scripts for the force constants, the longest polar waves and Fröhlich's estimate", "known_error": "In our tests on tetrahedral group IV, III–V and II–VI semiconductors, 12 slopes near 300 K were typically 12% off measurement, mostly too gentle, and 15 zero-point shifts 40% off (most against the values in Miglio et al., arXiv:2011.12765), mostly too large in size, but other crystals may err far more: in LiH the method missed nearly all of the gap's measured fall from 0 to 300 K."}, "notes": ["Each shift, and each change of the cell, is from the static crystal, whose atoms are at rest. A band edge's shift is positive upward in energy. The edges' wave vectors are the ground state's, and a real or warm crystal may order its valleys otherwise. Excitons, spin–orbit coupling and the phonons' anharmonicity are left out.", "Any expansion would have been doubtful here, as the learned potential that gives it has no dispersion, which layers, chains and molecules need.", "The phonons were calculated in one supercell, of 48 atoms and with one wave vector for its electrons, and interpolated to a mesh of 18×18×18, with a correction for longer polar waves.", "The interpolation has the atoms' dipoles but not their quadrupoles, which overstates the piezoelectric coupling to sound, and can steepen the gap's fall by a few hundredths of a meV/K.", "The vibrations are calculated without rVV10, in the cell that was relaxed with it.", "Fröhlich's binding, αħω, is what the field of the polar phonons alone would give a carrier at its band edge, and is only for comparison. Its mass is the square of the mean of √m over directions and over the edge's bands, a polar phonon's energy from the edge.", "A band edge's k is in the reciprocal vectors of the cell that is given.", "The remaining notes are on the crystal's structure and ground state.", "The gap in r²SCAN+rVV10 is typically 20 to 30% too narrow, by our tests."], "caution": "Some of these results are doubtful; see the notes after them.", "values": {"slope_at_300_K_meV_per_K": null, "zero_point_shift_meV": null, "shift_at_300_K_meV": null, "change_from_0_to_300_K_meV": null, "band_gap_at_300_K_in_r²SCAN+rVV10_eV": null, "by_vibrations_at_a_fixed_lattice": {"slope_at_300_K_meV_per_K": -0.48, "zero_point_shift_meV": -160, "shift_at_300_K_meV": -251}, "valence_edge_at_a_fixed_lattice": {"at": "a point near k = (0.47, 0, −0.56)", "slope_at_300_K_meV_per_K": 0.2, "zero_point_shift_meV": 75, "shift_at_300_K_meV": 113}, "conduction_edge_at_a_fixed_lattice": {"at": "a point near k = (1, 0.14, 0)", "slope_at_300_K_meV_per_K": -0.28, "zero_point_shift_meV": -85, "shift_at_300_K_meV": -138}, "frohlich_coupling": {"hole": 0.9, "electron": 0.68}, "frohlich_binding_meV": {"hole": 57, "electron": 44}, "frohlich_mass_m_e": {"hole": 1.9, "electron": 0.93}, "mean_electronic_permittivity": 4.1, "mean_static_permittivity": 5.3, "mean_polar_phonon_meV": 64, "mean_phonon_meV": 35, "rms_displacement_along_one_axis_pm": {"Si": {"0 K": 5.4, "300 K": 14.5}, "S": {"0 K": 6.2, "300 K": 16.3}, "Se": {"0 K": 5.2, "300 K": 16.3}}}, "structure": {"cell": {"a": 11.173, "b": 5.597, "c": 5.618, "beta": 119.97}, "sites": [["Si", "4b", 0, 0.2472, 0], ["Se", "2a", 0.3722, 0, 0.6461], ["S", "2a", 0.1181, 0, 0.9115], ["S", "2a", 0.6164, 0, 0.3186], ["S", "2a", 0.8865, 0, 0.1012]], "relaxed_in": "r²SCAN+rVV10", "starting_structure": "a calculated one from the Open Quantum Materials Database"}, "ground_state": {"method": "r²SCAN+rVV10", "program": "our DFT code", "energy_above_hull_meV_per_atom": 13, "band_gap_eV": 2.79, "magnetic_order": "none"}, "notes_on_the_results": {"notes": ["The crystal distorts, or has imaginary modes at rest or under a slight strain, in the learned potential PET-OMAD, which relaxes the structure in place of DFT.", "The thermal expansion is left out, since in the learned potential PET-MAD, which relaxes the structure in place of DFT, some modes change so steeply with strain that the approximation fails by 300 K, as it does near a soft mode or in a very anharmonic crystal.", "Taken at face value it gives a mean linear coefficient of 34.9 × 10⁻⁶/K.", "Without the expansion there are no totals, and the values at a fixed lattice aren't those of a real crystal.", "Halving that mesh moves the shifts at 0 and 300 K by 0 and 1 meV, and the slope by 0.00 meV/K.", "A few long sound waves come out imaginary or next to zero from the interpolation, and the imaginary ones are left out.", "In VASP's runs for the vibrations, the gap between the wave vectors of the ground state's edges is 2.85 eV before any shift.", "The modes that slide, turn and bend the chains are therefore rough, and so is the slope, which they feed."]}, "run_times": {"this_property": ["Our DFT code, r²SCAN single point (6 atoms, 4×4×4 k-mesh): 7 s on 4 vCPUs (Intel Xeon).", "Our DFT code, r²SCAN DFPT permittivity and Born charges with their ground state (6 atoms, 4×4×4 k-mesh, further k-points of its own for the field's response): 12 s on 16 vCPUs (AMD EPYC).", "The learned potential PET-OMAD, relaxation (6 atoms): 18 s on 4 vCPUs (AMD EPYC).", "The learned potential PET-MAD, relaxation, and quasi-harmonic phonons in supercells (6-atom unit cell): 58 s on 4 vCPUs (AMD EPYC).", "Our DFT code, r²SCAN+rVV10 single point with band energies (6 atoms, 4×4×4 k-mesh, bands at 1 k-point): 8 s on 4 vCPUs (AMD EPYC)."]}}